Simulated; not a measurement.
{"formula": "YNiRuP2", "space_group": "I-4m2", "property": "plasma frequency and Fermi velocity", "method": {"name": "r²SCAN", "program": "The DFT code and BoltzTraP2 26.3.1", "known_error": "In our tests on 28 metals, its plasma frequencies missed the measured ones by 13% in the median and were mostly too high, most of all in the magnets Fe and FeSn, at 1.7 and 2.6 times the measured."}, "notes": ["BoltzTraP2 interpolated the bands from 845 irreducible k-points. The sums over the Fermi surface are at 300 K, without spin–orbit coupling. The plasma frequency is Drude's, unscreened. All electrons are taken to have one mean free path λ, which isn't calculated. Correlations that make electrons heavier are left out.", "These are the figures of the magnetic order that is given, and can change much with that order."], "caution": "The crystal's structure or ground state is in some doubt; see the notes after the results.", "structure": {"cell": {"a": 3.891, "c": 9.743}, "sites": [["Y", "2a", 0, 0, 0], ["Ni", "2c", 0, 0.5, 0.25], ["Ru", "2d", 0, 0.5, 0.75], ["P", "4e", 0, 0, 0.3809]], "relaxed_in": "r²SCAN", "starting_structure": "a calculated one from the Alexandria database"}, "values": {"plasma_frequency_eV": 3.4, "rms_fermi_velocity_1e5_m_per_s": 3.54, "resistivity_times_mean_free_path_1e-16_ohm_m2": 17.4, "lowest_plasma_frequency_eV": 2.73, "highest_plasma_frequency_eV": 4.44, "resistivity_times_mean_free_path_along_best_axis_1e-16_ohm_m2": 11.0, "resistivity_times_mean_free_path_along_worst_axis_1e-16_ohm_m2": 24.5}, "ground_state": {"method": "r²SCAN", "program": "dft", "energy_above_hull_meV_per_atom": 96, "magnetic_order": "antiferromagnetic", "kind_of_order_is_decided_in_this_method": false}, "notes_on_the_results": {"notes": ["The plasma frequency is 2.73 eV in the ab plane and 4.44 along c, with a root mean square of 3.40. On their own k-mesh, these sums have 0.52 states per eV and atom at the Fermi level.", "The resistivity times λ is 24.5 × 10⁻¹⁶ Ω m² in the ab plane and 11.0 along c, with a harmonic mean of 17.4.", "The remaining notes are on the crystal's structure and ground state.", "The magnetic order is undecided, since the lowest states are too close to rank with confidence. DFT often gives a metal weak moments that the real one lacks, so this one's may not be real."]}, "run_times": {"this_property": ["r²SCAN single point with band energies, 8 runs (10 atoms, 600 k-points, spin-polarised): from 21 s (bands at 422 k-points) to 68 s (bands at 320 k-points) on 16 vCPUs, summing to 5.0 min.", "BoltzTraP2, band interpolation and Boltzmann transport, 4 runs (10 atoms, 10 bands): from 6 s (60 irreducible k-points) to 10 s (845 irreducible k-points) on 4 vCPUs (Intel Xeon), summing to 30 s.", "Together these used 82 vCPU-minutes."]}}